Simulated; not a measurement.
{"formula": "SrPd2In5", "space_group": "Immm", "property": "relaxed structure and formation energy", "method": {"name": "r²SCAN", "program": "dft", "known_error": "On alloys and other crystals with few anions or none in our tests, it missed measured formation enthalpies by 0.05 eV per atom and volumes by 1.5% on average."}, "notes": ["A learned potential took the relaxation's first steps, and DFT finished it. No distortion of lower symmetry was looked for, except any that an order of spins or orbitals brings, so the crystal may be unstable against one.", "The hull is built from a list of measured and predicted phases of these elements, in the same method. Most of those were relaxed by a learned potential and then loosely by DFT, which in a few left the potential's cell as it was.", "In our tests the cohesive energies of 22 transition metals missed by 0.4 eV per atom on average, and a compound carries its elements' errors in proportion.", "The states at the Fermi level are averaged over about 0.1 eV.", "A label such as In1 counts that element's sites, in the structure's order.", "Our list of phases has no other structure of this formula, so none was compared."], "values": {"formation_energy_eV_per_atom": -0.557, "energy_above_hull_meV_per_atom": 23, "cohesive_energy_eV_per_atom": 3.31, "band_gap_eV": 0.0, "states_at_fermi_level_per_eV_per_atom": 0.28, "unenhanced_sommerfeld_coefficient_mJ_per_K2_per_mol_of_atoms": 0.67, "density_g_per_cm3": 7.68, "volume_Å3_per_atom": 23.62, "magnetic_order": "none", "dimensions_of_bonding": 3, "is_polar": false, "nearest_neighbours_Å": {"Pd–In": 2.62, "Sr–Pd": 3.53}, "neighbours": {"Sr": "4 Pd at 3.53 Å and 14 In (8 at 3.67, 2 at 4.00 and 4 at 4.06 Å)", "Pd": "7 In (1 at 2.62, 2 at 2.69 and 4 at 2.86 Å) and 2 Sr at 3.53 Å", "In1": "2 Pd at 2.62 Å (180° apart), 8 In at 3.15 Å and 2 Sr at 4.00 Å", "In2": "3 Pd (1 at 2.69 and 2 at 2.86 Å), 6 In at 3.11 to 3.29 Å and 3 Sr (2 at 3.67 and 1 at 4.06 Å)"}, "lowest_mixture_of_other_formulas": [{"formula": "Pd2In3", "space_group": "P-3m1", "share_of_atoms": 0.625, "formation_energy_eV_per_atom": -0.556, "structure_is_from": "the Materials Project"}, {"formula": "SrIn2", "space_group": "P6_3/mmc", "share_of_atoms": 0.375, "formation_energy_eV_per_atom": -0.621, "structure_is_from": "the Materials Project"}], "energy_above_that_mixture_meV_per_atom": 23}, "structure": {"cell": {"a": 4.378, "b": 7.998, "c": 10.794}, "sites": [["Sr", "2a", 0, 0, 0], ["Pd", "4j", 0.5, 0, 0.2569], ["In", "2d", 0.5, 0, 0.5], ["In", "8l", 0, 0.1945, 0.3478]], "relaxed_in": "r²SCAN", "before_relaxation": {"source": "a calculated one from the Alexandria database", "space_group": "Immm", "cell": {"a": 4.339, "b": 8.155, "c": 10.937}, "sites": [["Sr", "2a", 0, 0, 0], ["Pd", "4j", 0.5, 0, 0.2552], ["In", "2d", 0.5, 0, 0.5], ["In", "8l", 0, 0.1962, 0.3491]]}}, "notes_on_the_results": {"notes": ["The formation energy is relative to fcc Sr (ferromagnetic in r²SCAN, unlike the real metal; the moments lower it by about 8 meV per atom), fcc Pd (ferromagnetic in r²SCAN, unlike the real metal; the moments lower it by about 10 meV per atom) and tetragonal In.", "The relaxed crystal is itself among the listed phases, one from Alexandria.", "No moments survive from a start with parallel spins."]}, "run_times": {"relaxation_and_ground_state": ["The learned potential PET-MAD, first guess at the structure, which DFT may not use (8 atoms): 11 s on 4 vCPUs (AMD EPYC).", "r²SCAN single point, 4 runs (8 atoms): from 5 s (192 k-points, light settings) to 13 s (192 k-points, spin-polarised, light settings) on 4 vCPUs (AMD EPYC), summing to 40 s.", "r²SCAN relaxation (8 atoms, 288 k-points, 6 steps): 61 s on 16 vCPUs (Intel Xeon).", "r²SCAN single point with band energies (8 atoms, 288 k-points, bands at 193 k-points): 15 s on 16 vCPUs (Intel Xeon).", "Together these used 24 vCPU-minutes."]}}